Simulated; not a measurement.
{"formula": "FrBiS2", "space_group": "R-3m", "property": "relaxed structure and formation energy", "method": {"name": "r²SCAN+rVV10", "program": "dft", "known_error": "On compounds with a large volume per atom in our tests, it missed measured formation enthalpies by 0.06 eV per atom and volumes by 1.7% on average."}, "notes": ["A learned potential took the relaxation's first steps, and DFT finished it. No distortion of lower symmetry was looked for, except any that an order of spins or orbitals brings, so the crystal may be unstable against one.", "The values with spin–orbit coupling rest on a further run, with no atom moved. All the others leave it out. In our tests on four compounds of Pb, formation energies lay 0.12 eV per atom below measured enthalpies on average without the coupling, and 0.03 below with it.", "The hull is built from a list of measured and predicted phases of these elements, in the same method. Most of those were relaxed by a learned potential and then loosely by DFT, which in a few left the potential's cell as it was.", "Nearly all the compounds of Fr from which the hull is built are copies of like elements' compounds, so a missing competing phase is likelier than usual.", "Francium has no stable isotope, so this crystal is radioactive.", "Without spin–orbit coupling, the gap in r²SCAN+rVV10 of a compound of Pb, Bi or Po can be far wider than the real one, as it is in PbTe and Bi₂Te₃.", "With spin–orbit coupling a gap in r²SCAN+rVV10 is usually too narrow, so it needn't be nearer the real one than the gap without."], "values": {"formation_energy_eV_per_atom": -0.89, "energy_above_hull_meV_per_atom": 0, "band_gap_eV": 1.5, "gap_is_direct": false, "least_direct_gap_eV": 1.84, "density_g_per_cm3": 6.67, "volume_Å3_per_atom": 30.88, "magnetic_order": "none", "formation_energy_with_spin_orbit_eV_per_atom": -0.805, "band_gap_with_spin_orbit_eV": 1.01, "least_direct_gap_with_spin_orbit_eV": 1.33, "dimensions_of_bonding": 3, "is_polar": false, "nearest_neighbours_Å": {"Bi–S": 2.86, "Fr–S": 3.51}, "neighbours": {"Fr": "6 S at 3.51 Å", "Bi": "6 S at 2.86 Å [BiS₆ octahedron, angles 86 to 94°]", "S": "3 Bi at 2.86 Å and 3 Fr at 3.51 Å"}, "lowest_mixture_of_other_formulas": [{"formula": "Fr3Bi7S12", "space_group": "Cm", "share_of_atoms": 0.611, "formation_energy_eV_per_atom": -0.716, "structure_is_by_analogy": true}, {"formula": "Fr3BiS3", "space_group": "P2_13", "share_of_atoms": 0.389, "formation_energy_eV_per_atom": -1.095, "structure_is_by_analogy": true}], "energy_above_that_mixture_meV_per_atom": -26}, "structure": {"cell": {"a": 4.17, "c": 24.609}, "sites": [["Fr", "3a", 0, 0, 0], ["Bi", "3b", 0, 0, 0.5], ["S", "6c", 0, 0, 0.2293]], "relaxed_in": "r²SCAN+rVV10", "before_relaxation": {"source": "a guess, made by putting other elements into another crystal's structure, with its cell estimated from like compounds, by learned potentials and a fit to DFT's volumes", "space_group": "R-3m", "cell": {"a": 4.257, "c": 24.361}, "sites": [["Fr", "3a", 0, 0, 0], ["Bi", "3b", 0, 0, 0.5], ["S", "6c", 0, 0, 0.2305]]}}, "notes_on_the_results": {"notes": ["Through its 6 S, Bi shares edges with 6 Bi. That count leaves out Fr.", "The formation energy is relative to bcc Fr (a calculated form, as the solid has never been made), rhombohedral Bi and orthorhombic S₈.", "Another structure of this formula, one built by analogy with a form of CsBiS₂, in space group P2_1/c, lies 16 meV per atom above the crystal.", "The relaxed crystal is itself among the listed phases, one built by analogy with a form of RbBiS₂.", "No moments survive from a start with parallel spins.", "The band gap is indirect, from a point near k = (0.26, 0.26, 1.5) to the zone-boundary point k = (0, 0, 1.5). The least direct gap lies at the zone-boundary point k = (0, 0, 1.5). Here k is in the reciprocal axes of the conventional cell."]}, "run_times": {"relaxation_and_ground_state": ["The learned potential PET-MAD, first guess at the structure, which DFT may not use (4 atoms): 15 s on 4 vCPUs (AMD EPYC).", "r²SCAN+rVV10 single point, 3 runs (4 atoms): from 17 s (392 k-points) to 22 s (100 k-points, spin-polarised) on 4 vCPUs (Intel Xeon), summing to 58 s.", "r²SCAN+rVV10 relaxation (4 atoms, 100 k-points, 5 steps): 40 s on 4 vCPUs (Intel Xeon).", "r²SCAN+rVV10 single point with band energies, 3 runs (4 atoms, 100 k-points): from 15 s (bands at 31 k-points) to 22 s (bands at 44 k-points) on 4 vCPUs (Intel Xeon), summing to 55 s.", "r²SCAN+rVV10+SOC single point with band energies (4 atoms, 50 k-points, bands at 10 k-points): 44 s on 4 vCPUs (Intel Xeon).", "r²SCAN+rVV10+SOC single point with band energies (4 atoms, 50 k-points, with a search for the band edges over many further k-points): 40 s on 16 vCPUs (Intel Xeon).", "Together these used 25 vCPU-minutes."]}}